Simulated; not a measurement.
{"formula": "MgIr2Al3", "space_group": "Cmmm", "property": "plasma frequency and Fermi velocity", "method": {"name": "r²SCAN", "program": "The DFT code and BoltzTraP2 26.3.1", "known_error": "In our tests on 28 metals, its plasma frequencies missed the measured ones by 13% in the median and were mostly too high, most of all in the magnets Fe and FeSn, at 1.7 and 2.6 times the measured."}, "notes": ["BoltzTraP2 interpolated the bands from 828 irreducible k-points. The sums over the Fermi surface are at 300 K, without spin–orbit coupling. The plasma frequency is Drude's, unscreened. All electrons are taken to have one mean free path λ, which isn't calculated. Correlations that make electrons heavier are left out."], "structure": {"cell": {"a": 8.419, "b": 8.9, "c": 2.816}, "sites": [["Mg", "2a", 0, 0, 0], ["Ir", "4j", 0, 0.2657, 0.5], ["Al", "2b", 0.5, 0, 0], ["Al", "4e", 0.25, 0.25, 0]], "relaxed_in": "r²SCAN", "starting_structure": "a calculated one from the Alexandria database"}, "values": {"plasma_frequency_eV": 6.27, "rms_fermi_velocity_1e5_m_per_s": 10.6, "resistivity_times_mean_free_path_1e-16_ohm_m2": 13.7, "lowest_plasma_frequency_eV": 5.63, "highest_plasma_frequency_eV": 6.93, "resistivity_times_mean_free_path_along_best_axis_1e-16_ohm_m2": 12.8, "resistivity_times_mean_free_path_along_worst_axis_1e-16_ohm_m2": 14.6}, "ground_state": {"method": "r²SCAN", "program": "dft", "energy_above_hull_meV_per_atom": 83, "magnetic_order": "none"}, "notes_on_the_results": {"notes": ["The plasma frequency is 6.93 eV along a, 6.17 along b and 5.63 along c, with a root mean square of 6.27. On their own k-mesh, these sums have 0.23 states per eV and atom at the Fermi level.", "The resistivity times λ is 12.8 × 10⁻¹⁶ Ω m² along a, 13.8 along b and 14.6 along c, with a harmonic mean of 13.7.", "The remaining notes are on the crystal's structure and ground state.", "The crystal's relaxation began in space group Cmcm with 12 atoms in the primitive cell, and ended within 0.03 Å of the higher symmetry of space group Cmmm."]}, "run_times": {"this_property": ["r²SCAN single point with band energies (6 atoms, 400 k-points, bands at 126 k-points): 11 s on 4 vCPUs (Intel Xeon).", "r²SCAN single point with band energies, 4 runs (6 atoms, 400 k-points): from 5 s (bands at 325 k-points) to 14 s (bands at 828 k-points) on 16 vCPUs, summing to 30 s.", "BoltzTraP2, band interpolation and Boltzmann transport, 3 runs (6 atoms, 4 bands): from 9 s (126 irreducible k-points) to 10 s (828 irreducible k-points) on 4 vCPUs (Intel Xeon), summing to 28 s.", "Together these used 11 vCPU-minutes."]}}